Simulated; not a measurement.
{"formula": "YBiO3", "space_group": "Pnma", "property": "point defect", "of": {"defect": "Sn on Bi's site"}, "method": {"name": "DD-RSH-CAM supercell at one k-point, with the atoms held where r²SCAN left them after a search in PBEsol, and corrected for its size", "program": "VASP 6.6.1, with our DFT code for the band gap and the permittivities, and pydefect 0.10.1 for the correction", "known_error": "Seventeen donors' levels were 0.19 eV from measured ones on average, but the six deeper than 0.1 eV were 0.4 off and the worst 1.7."}, "notes": ["Charges from +1 to −1 were calculated, in a supercell of 80 atoms whose images lie 11.5 Å apart. There, at one mean-value k-point, away from Γ, VASP relaxed nine defect structures with PBEsol, and then, with r²SCAN, the best at each charge that the defect held. A relaxation stops, often at its first step in the second functional, once it is predicted to gain under 4 meV more in the first or 8 meV in the second, and that gain is counted. One that runs out of steps may have up to 50 meV left. The size correction (after Kumagai and Oba) uses a static permittivity of 22 to 39 by axis.", "Only the nearest neighbours are listed, so longer bonds may be left out.", "In our tests on nine oxides of Zn, Cd or main-group metals, DD-RSH-CAM's gap was always wider than the measured one, by 0.7 eV on average. So this gap may be too wide, and levels may lie nearer one edge or both than is given.", "The remaining notes are on the crystal's structure and ground state.", "With spin–orbit coupling a gap in r²SCAN is usually too narrow, so it needn't be nearer the real one than the gap without."], "caution": "Some of these results are doubtful; see the notes after them.", "values": {"host_band_gap_eV": 4.53, "stable_charges": [1, -1], "transition_levels": [{"charges": "+1/-1", "above_valence_band_eV": 2.46, "below_conduction_band_eV": 2.07}]}, "structure": {"cell": {"a": 6.233, "b": 8.395, "c": 5.755}, "sites": [["Y", "4a", 0, 0, 0], ["Bi", "4c", 0.0302, 0.25, 0.4875], ["O", "4c", 0.4486, 0.25, 0.6484], ["O", "8d", 0.1798, 0.567, 0.6638]], "relaxed_in": "r²SCAN", "starting_structure": "a calculated one from the Alexandria database"}, "ground_state": {"method": "r²SCAN", "program": "our DFT code", "energy_above_hull_meV_per_atom": 53, "magnetic_order": "none"}, "notes_on_the_results": {"notes": ["VASP then ran DD-RSH-CAM on three of the defect's structures and on the perfect cell, with the atoms held. Those are the states that were stable in r²SCAN or might become so, and the hybrid hasn't tested any other charge. The valence-band top is the perfect cell's highest level, moved by r²SCAN's step from its k-point to the true top, and the gap of 4.5 eV is DD-RSH-CAM's by our DFT code. These values leave out spin–orbit coupling, which narrows the ground state's gap by 0.40 eV. DD-RSH-CAM's share of exact exchange falls from 100% at short range to 20% at long range, which is the inverse of the crystal's electronic permittivity, and is half way between at 0.4 Å.", "As the Fermi level rises through the gap, the defect's charge goes from +1 to −1. (+1/−1) lies 2.46 eV above the valence-band top and 2.07 eV below the conduction-band bottom. It takes more than one electron at once (negative U), and there the charge 0 lies 0.28 eV higher.", "Counting from the valence-band top, the study from r²SCAN's energies, in HSE06's gap of 3.9 eV, has (+1/−1) at 2.00 eV. That puts (+1/−1) 1.94 eV below HSE06's conduction-band bottom.", "At a charge of −1, it has 3 O at 2.15 Å, where Bi had 3 O at 2.16 to 2.20 Å. At a charge of +1, it has 6 O at 2.04 to 2.27 Å, where Bi had 3 O at 2.16 to 2.20 Å, and lies 0.5 Å off the site, and one O atom has moved 0.7 Å towards the defect's site.", "Another form of this crystal is 2 meV per atom lower, so this one may be unstable to a distortion that this supercell can't hold.", "The remaining notes are on the crystal's structure and ground state.", "Without spin–orbit coupling, a wide gap in r²SCAN of an oxide of Bi is typically within about 10% of the measured edge of absorption."]}, "run_times": {"this_property": ["Our DFT code, r²SCAN DFPT permittivity and Born charges with their ground state (20 atoms, 36 k-points, further k-points of its own for the field's response): 27 s on 16 vCPUs (AMD EPYC).", "Our DFT code, RPA@r²SCAN dielectric matrix at one q-point with its ground state (20 atoms, 2 k-points, 1,256 empty bands, 150 eV screening cutoff): 26 s on 16 vCPUs (AMD EPYC).", "Our DFT code, DD-RSH-CAM single point (20 atoms, 24 k-points): 79 s on 16 vCPUs (Intel Xeon).", "Our DFT code, DD-RSH-CAM's screened stand-in single point with band energies (20 atoms, 24 k-points, bands at 3 k-points): 2.2 min on 16 vCPUs (Intel Xeon).", "Our DFT code, r²SCAN single point (20 atoms, 36 k-points): 16 s on 4 vCPUs (Intel Xeon).", "Our DFT code, HSE06 single point with band energies (20 atoms, 24 k-points, bands at 3 k-points): 76 s on 16 vCPUs (AMD EPYC).", "Our DFT code, r²SCAN single point with band energies (20 atoms, 64 k-points, bands at 4 k-points): 13 s on 4 vCPUs (AMD EPYC).", "Our DFT code, r²SCAN DFPT Γ-point phonons, permittivity and Born charges with their ground state (20 atoms, 36 k-points, further k-points of its own for the field's response): 62 s on 16 vCPUs (AMD EPYC).", "pydefect, finite-size charge corrections, 10 runs: 2 to 3 s each on 4 vCPUs, summing to 26 s.", "Its runs, timed or not, include those on the perfect crystal, and the semilocal search for the defect's structures."]}}